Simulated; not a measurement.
{"formula": "Na2(IO3)(OH)", "space_group": "Pmn2_1", "property": "electric field gradients and quadrupole couplings", "method": {"name": "r²SCAN", "program": "dft", "known_error": "In our tests on 74 crystals, 83 quadrupole couplings of various elements lay typically 10% from the measured ones, and within 25% four times in five, though small ones can be far off."}, "notes": ["The gradients are for atoms at rest. Vzz is the tensor's principal value of largest size. A coupling is the size of eQVzz/h, for the isotope's tabulated quadrupole moment Q (Stone, IAEA, INDC(NDS)-0833, 2021). A site's number counts its element's sites in the structure's order.", "Spin–orbit coupling is left out, which can move the gradients at and beside I. In our tests it moved some heavy elements' by next to nothing, and Bi's in Bi₂Se₃ by over half.", "Our tests had no ²H. Where water or a CH₃, NH₃ or NH₄ group turns, a measured coupling is an average, and can be far smaller.", "The remaining notes are on the crystal's structure and ground state.", "The gap in r²SCAN is typically 20 to 30% too narrow, by our tests.", "With spin–orbit coupling a gap in r²SCAN is usually too narrow, so it needn't be nearer the real one than the gap without."], "structure": {"cell": {"a": 6.795, "b": 5.529, "c": 5.671}, "sites": [["Na", "4b", 0.2288, 0.0165, 0], ["H", "2a", 0, 0.7166, 0.1778], ["I", "2a", 0, 0.5088, 0.606], ["O", "2a", 0, 0.2081, 0.7441], ["O", "2a", 0, 0.8575, 0.2783], ["O", "4b", 0.2017, 0.656, 0.7602]], "relaxed_in": "r²SCAN", "starting_structure": "a calculated one from the Alexandria database"}, "values": {"sites": {"Na": {"Vzz_1e21_V_per_m2": -0.99, "asymmetry": 0.47, "isotope": "23Na", "quadrupole_coupling_size_MHz": 2.5, "highest_NQR_line_MHz": 1.3}, "H": {"Vzz_1e21_V_per_m2": 4.43, "asymmetry": 0.04, "isotope": "2H", "quadrupole_coupling_size_MHz": 0.306, "highest_NQR_line_MHz": 0.233}, "I": {"Vzz_1e21_V_per_m2": -52.4, "asymmetry": 0.03, "Vzz_axis": "at 59° to its shortest bond (to O)", "isotope": "127I", "quadrupole_coupling_size_MHz": 871, "highest_NQR_line_MHz": 261}, "O1": {"Vzz_1e21_V_per_m2": 12.4, "asymmetry": 0.19, "isotope": "17O", "quadrupole_coupling_size_MHz": 7.65, "highest_NQR_line_MHz": 2.28}, "O2": {"Vzz_1e21_V_per_m2": 13.2, "asymmetry": 0.25, "isotope": "17O", "quadrupole_coupling_size_MHz": 8.2, "highest_NQR_line_MHz": 2.43}, "O3": {"Vzz_1e21_V_per_m2": 14.4, "asymmetry": 0.1, "isotope": "17O", "quadrupole_coupling_size_MHz": 8.91, "highest_NQR_line_MHz": 2.67}}}, "ground_state": {"method": "r²SCAN", "program": "dft", "energy_above_hull_meV_per_atom": 40, "magnetic_order": "none"}, "notes_on_the_results": {"notes": ["Among the atoms of I, Vzz lies along 2 different directions.", "By Löwdin's projections, I's p orbital along the axis of Vzz holds 1.16 electrons, and the two across it 0.85 each on average. These counts move charge from anions to cations, so they compare only between sites with like neighbours, and to about 0.03 electron. In our tests such counts followed large changes of a gradient, but not always those of about 10%."]}, "run_times": {"this_property": ["r²SCAN single point with electric field gradients (16 atoms, 200 k-points): 35 s on 4 vCPUs (Intel Xeon).", "r²SCAN single point (16 atoms, 200 k-points): 46 s on 4 vCPUs (Intel Xeon).", "Together these used 5.4 vCPU-minutes."]}}